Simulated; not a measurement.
{"formula": "LaRu2As2", "space_group": "P4/nmm", "property": "plasma frequency and Fermi velocity", "method": {"name": "r²SCAN", "program": "The DFT code and BoltzTraP2 26.3.1", "known_error": "In our tests on 28 metals, its plasma frequencies missed the measured ones by 13% in the median and were mostly too high, most of all in the magnets Fe and FeSn, at 1.7 and 2.6 times the measured."}, "notes": ["BoltzTraP2 interpolated the bands from 288 irreducible k-points. The sums over the Fermi surface are at 300 K, without spin–orbit coupling. The plasma frequency is Drude's, unscreened. All electrons are taken to have one mean free path λ, which isn't calculated. Correlations that make electrons heavier are left out."], "values": {"plasma_frequency_eV": 3.78, "rms_fermi_velocity_1e5_m_per_s": 3.98, "resistivity_times_mean_free_path_1e-16_ohm_m2": 14.9, "lowest_plasma_frequency_eV": 2.54, "highest_plasma_frequency_eV": 4.27, "resistivity_times_mean_free_path_along_best_axis_1e-16_ohm_m2": 12.3, "resistivity_times_mean_free_path_along_worst_axis_1e-16_ohm_m2": 26.0}, "structure": {"origin_choice": 2, "cell": {"a": 4.35, "c": 9.749}, "sites": [["La", "2c", 0.25, 0.25, 0.2573], ["Ru", "2a", 0.75, 0.25, 0], ["Ru", "2c", 0.25, 0.25, 0.619], ["As", "2b", 0.75, 0.25, 0.5], ["As", "2c", 0.25, 0.25, 0.8734]], "relaxed_in": "r²SCAN", "starting_structure": "a calculated one from the Alexandria database"}, "ground_state": {"method": "r²SCAN", "program": "dft", "energy_above_hull_meV_per_atom": 65, "magnetic_order": "none"}, "notes_on_the_results": {"notes": ["The plasma frequency is 4.27 eV in the ab plane and 2.54 along c, with a root mean square of 3.78. On their own k-mesh, these sums have 0.64 states per eV and atom at the Fermi level.", "The resistivity times λ is 12.3 × 10⁻¹⁶ Ω m² in the ab plane and 26.0 along c, with a harmonic mean of 14.9.", "The remaining notes are on the crystal's structure and ground state.", "Another structure of this formula, one from the Materials Project in space group I4/mmm, lies 57 meV per atom below the crystal."]}, "run_times": {"this_property": ["r²SCAN single point with band energies (10 atoms, 256 k-points, bands at 50 k-points): 26 s on 4 vCPUs (Intel Xeon).", "r²SCAN single point with band energies, 4 runs (10 atoms, 256 k-points): from 14 s (bands at 126 k-points) to 41 s (bands at 320 k-points) on 16 vCPUs (Intel Xeon), summing to 1.8 min.", "BoltzTraP2, band interpolation and Boltzmann transport, 3 runs (10 atoms, 7 bands): from 3 s (50 irreducible k-points) to 4 s (288 irreducible k-points) on 4 vCPUs (AMD EPYC), summing to 10 s.", "Together these used 31 vCPU-minutes."]}}